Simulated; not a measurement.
{"formula": "PrAgSb2", "space_group": "P4/nmm", "property": "Seebeck coefficient against doping and temperature", "of": {"carriers": "holes"}, "method": {"name": "Boltzmann equation at a constant relaxation time, on r²SCAN's bands with spin–orbit coupling and without rVV10", "program": "VASP 6.6.1 and BoltzTraP2 26.3.1", "known_error": "In our tests on six undoped semimetals at 300 K, it had the wrong sign in four, and missed the measured coefficients by 9 to 177 μV/K. In later tests with our DFT code on ScAs and WSi₂, whose bands overlap by over 1 eV, it had the right signs, and missed their small coefficients by up to 7 μV/K. Our only test on a doped crystal whose bands overlap by over 0.1 eV in r²SCAN was Cu₃SbSe₄, which is really a semiconductor, and there it missed measured coefficients by up to 340 μV/K."}, "notes": ["The bands are VASP's, with its own PAW files, since our DFT code can't give spin–orbit coupling with the PAW files that we made to hold 4f in the core. So their gap without the coupling can differ from the ground state's.", "Each mass is that of one parabolic band with as many holes and the same conductivity or Seebeck coefficient. Those are of the holes alone, and count the undoped crystal's own among them.", "The values without an axis are for grains of all orientations side by side.", "While one sign of carrier conducts, the coefficient depends on how the relaxation time changes with energy, and not on its length. The second set of values has scattering in proportion to the density of states, which in doped crystals missed measurements by more, nearly always falling short, and sometimes had the wrong sign. Among undoped semimetals it had the measured sign in CoSi, NbP, NbAs, TaAs and ScAs, but on r²SCAN's bands not in Fe₂VAl.", "Doping only moves the Fermi level in the static crystal's bands, which is crude at 10²¹ per cm³. Phonon drag and polarons are left out, and whether the crystal can be so doped or so heated isn't calculated.", "The remaining notes are on the crystal's structure and ground state.", "Pr is calculated as trivalent, with its 4f electrons held in the core, so their moment and levels are left out. Its PAW file is pslibrary's, regenerated with an added f projector that was set by agreement with VASP.", "The ground state's values with spin–orbit coupling are our DFT code's without it, plus the changes that VASP finds in r²SCAN, since our DFT code can't add it with our PAW files that hold 4f electrons in the core."], "caution": "Some of these results are doubtful; see the notes after them.", "values": {"seebeck_coefficient_microvolt_per_K": null}, "structure": {"origin_choice": 2, "cell": {"a": 4.359, "c": 10.839}, "sites": [["Pr", "2c", 0.25, 0.25, 0.2638], ["Ag", "2a", 0.75, 0.25, 0], ["Sb", "2b", 0.75, 0.25, 0.5], ["Sb", "2c", 0.25, 0.25, 0.8291]], "relaxed_in": "r²SCAN+rVV10", "starting_structure": "a calculated one from the Materials Project"}, "ground_state": {"method": "r²SCAN+rVV10", "program": "our DFT code", "energy_above_hull_meV_per_atom": 0, "magnetic_order_without_4f_moments": "none"}, "notes_on_the_results": {"notes": ["The interpolation misses further points by about 13 meV, which is more than our check allows. So the figures are only a guide, and aren't counted as this crystal's values.", "The undoped crystal's own electrons and holes change the coefficient by 10 μV/K or more up to 10²¹ per cm³ at 300 K, up to 10²¹ at 600 K and up to 10²¹ at 900 K, and the second set's often at heavier doping and lower temperature too. Those values, of which some even have their sign reversed, hang on the overlap, and on giving electrons and holes the same relaxation time. r²SCAN can close a real gap.", "The bands have an overlap of 0.98 eV, against an overlap of 0.77 eV without spin–orbit coupling. A narrow gap or an overlap can change much with the method, and these results with it. The 4f electrons of Pr are held in the core. That leaves out their moments, which would scatter the carriers, and their levels, which may lie in the gap and trap them.", "Within 0.3 eV of their top, the valence bands have maxima at Γ (one valley) and at a point near k = (0.05, 0, 0.5) (one valley, 0.07 eV lower). Here k is in the reciprocal axes of the conventional cell. Valleys with a barrier of under 15 meV between them count as one.", "BoltzTraP2 interpolated the bands from 652 k-points that symmetry leaves distinct, and misses further points in and around the overlap by about 13 meV.", "If the real crystal has a gap, even HSE06 may leave it too narrow or closed, since the structure was relaxed without one, which can move the bonds that set it.", "The undoped values hang on the overlap, and the coefficient above all on the assumption that electrons and holes have the same relaxation time.", "No doping that was calculated gives the coefficient the carriers' own sign, so they have no power factor.", "The remaining notes are on the crystal's structure and ground state.", "An estimate puts this formula's other structure higher. It rests on a stored DFT result in VASP's r²SCAN, shifted by a fit to the scale of our DFT code's r²SCAN+rVV10. Only the shift depends on a structure that a learned potential relaxed."]}, "run_times": {"this_property": ["VASP, r²SCAN single point, 2 runs (8 atoms): 84 s (32 k-points, light settings) and 5.9 min (256 k-points) on 4 vCPUs (AMD EPYC).", "VASP, r²SCAN single point with band energies (8 atoms, 256 k-points, bands at 72 k-points): 5.2 min on 16 vCPUs (AMD EPYC).", "VASP, r²SCAN+SOC single point with band energies, 4 runs (8 atoms, 256 k-points): from 23 min (bands at 30 k-points) to 90 min (bands at 265 k-points) on 16 vCPUs (AMD EPYC), summing to 4.3 h.", "BoltzTraP2, band interpolation and Boltzmann transport (8 atoms, 20 bands, 652 irreducible k-points): 23 s on 4 vCPUs (AMD EPYC).", "BoltzTraP2, band interpolation and search for valleys (8 atoms, 20 bands, 652 irreducible k-points): 14 s on 4 vCPUs (AMD EPYC).", "Together these used 71 vCPU-hours."]}}